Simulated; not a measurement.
{"formula": "Au2Zn2Al", "space_group": "Pmmn", "property": "plasma frequency and Fermi velocity", "method": {"name": "r²SCAN", "program": "The DFT code and BoltzTraP2 26.3.1", "known_error": "In our tests on 28 metals, its plasma frequencies missed the measured ones by 13% in the median and were mostly too high, most of all in the magnets Fe and FeSn, at 1.7 and 2.6 times the measured."}, "notes": ["BoltzTraP2 interpolated the bands from 3623 irreducible k-points. The sums over the Fermi surface are at 300 K, without spin–orbit coupling. The plasma frequency is Drude's, unscreened. All electrons are taken to have one mean free path λ, which isn't calculated. Correlations that make electrons heavier are left out."], "caution": "The crystal's structure or ground state is in some doubt; see the notes after the results.", "structure": {"origin_choice": 2, "cell": {"a": 4.349, "b": 4.358, "c": 9.111}, "sites": [["Au", "2a", 0.25, 0.25, 0.0226], ["Au", "2a", 0.25, 0.25, 0.6611], ["Zn", "2b", 0.25, 0.75, 0.501], ["Zn", "2b", 0.25, 0.75, 0.8127], ["Al", "2b", 0.25, 0.75, 0.1838]], "relaxed_in": "r²SCAN", "starting_structure": "a calculated one from the Alexandria database"}, "values": {"plasma_frequency_eV": 7.69, "rms_fermi_velocity_1e5_m_per_s": 11.7, "resistivity_times_mean_free_path_1e-16_ohm_m2": 10.1, "lowest_plasma_frequency_eV": 6.22, "highest_plasma_frequency_eV": 8.4, "resistivity_times_mean_free_path_along_best_axis_1e-16_ohm_m2": 8.52, "resistivity_times_mean_free_path_along_worst_axis_1e-16_ohm_m2": 15.1}, "ground_state": {"method": "r²SCAN", "program": "dft", "energy_above_hull_meV_per_atom": 51, "magnetic_order": "none"}, "notes_on_the_results": {"notes": ["The plasma frequency is 8.40 eV along a, 8.25 along b and 6.22 along c, with a root mean square of 7.69. On their own k-mesh, these sums have 0.28 states per eV and atom at the Fermi level.", "The resistivity times λ is 8.52 × 10⁻¹⁶ Ω m² along a, 8.72 along b and 15.1 along c, with a harmonic mean of 10.1.", "The remaining notes are on the crystal's structure and ground state.", "The crystal lies 51 meV per atom above another structure of this formula, one from our own calculations in space group P2_1/m."]}, "run_times": {"this_property": ["r²SCAN single point with band energies, 11 runs (10 atoms, 294 k-points): from 9 s (bands at 320 k-points) to 28 s (bands at 1,208 k-points) on 16 vCPUs (AMD EPYC), summing to 3.0 min.", "BoltzTraP2, band interpolation and Boltzmann transport, 4 runs (10 atoms, 6 bands): from 13 s (92 irreducible k-points) to 17 s (1,331 irreducible k-points) on 4 vCPUs (Intel Xeon), summing to 58 s.", "BoltzTraP2, band interpolation and Boltzmann transport (10 atoms, 6 bands, 3,623 irreducible k-points): 49 s on 32 vCPUs (Intel Xeon).", "Together these used 78 vCPU-minutes."]}}